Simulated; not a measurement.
{"formula": "WSi2O6", "space_group": "C2/c", "property": "surface energy and band edges", "of": {"face": "(1 1 0)", "termination": "O, with WO at 0.32 Å beneath it as cut"}, "method": {"name": "r²SCAN+U (U = 3 eV on W) on a slab, with HSE06 for the band edges that are marked so", "program": "dft", "known_error": "Magnets with a gap are untested, and on ten faces of other crystals ionisation energies were on average 0.8 eV too low in r²SCAN and 0.4 eV off in HSE06, and up to 1.7 and 1.1 too low. No slab in those tests had a U."}, "notes": ["The slab was started in the crystal's magnetic order, and no other was tried at the face.", "The band edges are the crystal's own, and leave out the face's states in the gap.", "The moments are sizes, for each element's outermost atoms, however deep those lie. Each is within a sphere whose radius is about 0.4 of its atom's shortest bond, so a change in that bond at the face changes the value by that alone.", "The cut breaks 11.6 W–O (2.03 to 2.18 Å) bonds per nm², for the two new faces together.", "The slab is bare and stoichiometric. A learned potential (PET-OMat) chose its cut and starting positions, from which r²SCAN+U relaxed it, with its middle held. A reconstruction may have been missed.", "The values leave out spin–orbit coupling.", "The remaining notes are on the crystal's structure and ground state.", "The gap in r²SCAN+U may be too narrow, but a U on Mo or W can also open a gap in a crystal that is really a metal.", "The magnetic orders were compared without spin–orbit coupling, which is strong on W, and can change which is lowest.", "r²SCAN+U can choose the wrong magnetic order, or give one to a crystal that really has none."], "caution": "Some of these results are doubtful; see the notes after them.", "values": {"surface_energy_J_per_m2": 1.07, "ionisation_energy_eV": 5.44, "electron_affinity_eV": 3.52, "ionisation_energy_hse06_eV": 5.21, "electron_affinity_hse06_eV": 3.49, "gap_at_face_eV": 1.74, "filled_surface_states_above_valence_top_eV": 0.19, "tensile_surface_stress_averaged_over_directions_N_per_m": 2.4, "outer_atoms_move_out_from_slab_middle_A": {"O": 0.04}, "moment_within_spheres_of_topmost_atoms_μB": {"W": 0.77}, "their_moment_within_spheres_in_the_crystal_μB": {"W": 0.91}}, "structure": {"cell": {"a": 9.724, "b": 9.093, "c": 5.373, "beta": 110.65}, "sites": [["W", "4e", 0, 0.1061, 0.25], ["Si", "8f", 0.1933, 0.4187, 0.2457], ["O", "8f", 0.1237, 0.0641, 0.6352], ["O", "8f", 0.1397, 0.2516, 0.2082], ["O", "8f", 0.1387, 0.4977, 0.4636]], "relaxed_in": "r²SCAN+U (U = 3 eV on W)", "starting_structure": "a calculated one from the Alexandria database", "slab": {"atoms": 54, "thickness_A": 19.3, "surface_cell": {"a": 5.37, "b": 6.66, "gamma": 75.1}}}, "ground_state": {"method": "r²SCAN+U", "program": "dft", "energy_above_hull_meV_per_atom": 84, "magnetic_order": "ferromagnetic", "kind_of_order_is_decided_in_this_method": false}, "notes_on_the_results": {"notes": ["In HSE06 the crystal and the slab may have their open shells in different states, so its band edges are less sure.", "In the slab's middle, the orbitals that have a U started from the crystal's own filling. Near its faces they went on from a thinner slab's, which had started from that too. The free atoms were slightly shaken. Some or all of the outer W ions ended in another filling than the crystal's. The outer ions' other fillings weren't searched, and one may lie lower.", "The remaining notes are on the crystal's structure and ground state.", "Started from a learned potential's guess instead, DFT relaxes the crystal into another form, with space group C2/c and 11.99 Å³ per atom, which is 10 meV per atom lower.", "Another structure of this formula, one from the Materials Project in space group C2/c too, with much the same sites but 3% smaller in volume, lies 10 meV per atom below the crystal.", "The magnetic order is undecided, since the lowest states are too close to rank with confidence.", "The gap depends on the order: in r²SCAN+U and on the same k-points, another state, with opposed spins and no net moment, has a gap that is 0.06 eV wider.", "A U works against bonds between atoms of Mo or W, and favours moments in their place. In this crystal, atoms of Mo or W have moments, and their polyhedra share edges or faces. Not all such neighbours really bond. But if these do, their moments, their couplings and the gap may be false, and a form with shorter bonds may be more stable. An oxide may also seem much more stable than it is: of 36 with such moments, the U lowered the energy above the hull in 28, and by over 100 meV per atom in 11."]}, "run_times": {"this_property": ["The learned potential PET-OMat, first guess at the structure, which DFT may not use (18 atoms): 11 s on 4 vCPUs (AMD EPYC).", "The learned potential PET-OMat, screening and relaxations of candidate slabs, 4 runs: from 96 s (at most 96 atoms, 1 face) to 8.5 min (at most 96 atoms, 14 faces) on 16 vCPUs, summing to 15 min.", "r²SCAN+U single point, 14 runs (spin-polarised): from 8 s (18 atoms, 72 k-points) to 13 min (90 atoms, 66 k-points, cell with vacuum) on 16 vCPUs (AMD EPYC), summing to 24 min.", "r²SCAN+U single point (18 atoms, 4×4×4 k-mesh, spin-polarised): 18 s on 4 vCPUs (AMD EPYC).", "r²SCAN+U relaxation in a fixed cell, 9 runs (spin-polarised): from 27 s (18 atoms, 4×4×4 k-mesh, 6 steps) to 3.4 min (90 atoms, 6 k-points, cell with vacuum, 9 steps) on 16 vCPUs (AMD EPYC), summing to 13 min.", "r²SCAN+U single point with band energies, 3 runs (spin-polarised, cell with vacuum): from 92 s (54 atoms, 16 k-points, bands at 29 k-points) to 3.6 min (90 atoms, 12 k-points, bands at 22 k-points) on 16 vCPUs (AMD EPYC), summing to 8.5 min.", "r²SCAN+U single point with band energies (18 atoms, 36 k-points, bands at 1 k-point, spin-polarised): 12 s on 4 vCPUs (AMD EPYC).", "HSE06 single point with band energies, 2 runs (18 atoms, 36 k-points, bands at 3 k-points, spin-polarised): 28 to 35 s each on 16 vCPUs (AMD EPYC).", "PBEsol+U single point, 2 runs (18 atoms, 12 k-points, spin-polarised): 6 to 8 s each on 4 vCPUs (AMD EPYC).", "PBEsol+U search for the lowest filling of the orbitals (18 atoms, 12 k-points, spin-polarised, light settings): 31 s on 4 vCPUs (AMD EPYC).", "HSE06 single point, 3 runs (spin-polarised, cell with vacuum): from 10 min (36 atoms, 6 k-points) to 41 min (54 atoms, 6 k-points) on 16 vCPUs (AMD EPYC), summing to 75 min.", "Together these used 37 vCPU-hours.", "These runs were for 3 cuts of its faces together."]}}